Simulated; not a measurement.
{"formula": "Ge4SeS3", "space_group": "Pm", "property": "Bader charges", "method": {"name": "r²SCAN+rVV10, with Bader's analysis of the density", "program": "our DFT code", "known_error": "In our tests on over 100 crystals, our DFT code's and VASP's mean charges of an element differed by 0.01 e in the median, and by about 0.3 e at most, in perchlorates, where our DFT code's match a calculation with all the electrons."}, "notes": ["Sites are numbered by element in the order of the structure's list, and are given only where an element's atoms differ by 0.05 e or more.", "A Bader charge is not an oxidation state: in a salt it's usually smaller, and in an alloy it also counts how the atoms share the space.", "Our own script averages the atoms' charges, and gives any maximum of the density on a bond between two like atoms of a non-metal or metalloid to those atoms."], "caution": "The crystal's structure or ground state is in some doubt; see the notes after the results.", "values": {"mean_charges_e": {"Ge": 0.76, "Se": -0.61, "S": -0.81}, "charges_of_unlike_sites_e": {"Ge1": 0.74, "Ge2": 0.81, "Ge3": 0.8, "Ge4": 0.69}, "mean_basin_volumes_Å3": {"Ge": 19.0, "Se": 29.9, "S": 26.5}}, "structure": {"cell": {"a": 4.626, "b": 3.655, "c": 10.96, "beta": 90.07}, "sites": [["Ge", "1a", 0, 0, 0], ["Ge", "1a", 0.4955, 0, 0.3824], ["Ge", "1b", -0.0785, 0.5, 0.4843], ["Ge", "1b", 0.4126, 0.5, 0.8984], ["Se", "1a", 0.7201, 0, 0.8028], ["S", "1a", 0.2169, 0, 0.5641], ["S", "1b", 0.1998, 0.5, 0.3031], ["S", "1b", 0.6994, 0.5, 0.0768]], "relaxed_in": "r²SCAN+rVV10", "starting_structure": "a calculated one from the Open Quantum Materials Database"}, "ground_state": {"method": "r²SCAN+rVV10", "program": "our DFT code", "energy_above_hull_meV_per_atom": 74, "magnetic_order": "none"}, "notes_on_the_results": {"notes": ["The remaining notes are on the crystal's structure and ground state.", "The crystal's relaxation moved far from the starting structure.", "At its size, the gap in r²SCAN+rVV10 is typically 20 to 40% too narrow, by our tests, and can be under half the real one."]}, "run_times": {"this_property": ["Our DFT code, r²SCAN+rVV10 single point with Bader charges (8 atoms, 192 k-points): 26 s on 4 vCPUs (AMD EPYC)."]}}